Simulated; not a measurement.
{"formula": "SiSe", "space_group": "C2", "property": "plasma frequency and Fermi velocity", "method": {"name": "r²SCAN+rVV10", "program": "The DFT code and BoltzTraP2 26.3.1", "known_error": "In our tests on 28 metals, its plasma frequencies missed the measured ones by 13% in the median and were mostly too high, most of all in the magnets Fe and FeSn, at 1.7 and 2.6 times the measured."}, "notes": ["BoltzTraP2 interpolated the bands from 2762 irreducible k-points. The sums over the Fermi surface are at 300 K, without spin–orbit coupling. The plasma frequency is Drude's, unscreened. All electrons are taken to have one mean free path λ, which isn't calculated. Correlations that make electrons heavier are left out.", "The remaining notes are on the crystal's structure and ground state.", "The crystal's structure is within 0.1 Å of space group C2/m."], "caution": "Some of these results are doubtful; see the notes after them.", "values": {"plasma_frequency_eV": 0.49, "rms_fermi_velocity_1e5_m_per_s": 2.85, "resistivity_times_mean_free_path_1e-16_ohm_m2": 618, "lowest_plasma_frequency_eV": 0.27, "highest_plasma_frequency_eV": 0.59, "resistivity_times_mean_free_path_along_best_axis_1e-16_ohm_m2": 425, "resistivity_times_mean_free_path_along_worst_axis_1e-16_ohm_m2": null}, "structure": {"cell": {"a": 8.399, "b": 3.98, "c": 6.714, "beta": 110.86}, "sites": [["Si", "4c", 0.1737, 0, 0.4998], ["Se", "4c", 0.0811, 0.9877, 0.7845]], "relaxed_in": "r²SCAN+rVV10", "starting_structure": "a calculated one from the Alexandria database"}, "ground_state": {"method": "r²SCAN+rVV10", "program": "dft", "energy_above_hull_meV_per_atom": 99, "magnetic_order": "none"}, "notes_on_the_results": {"notes": ["The plasma frequency is 0.59 eV along b, 0.54 at 2° from a and 0.27 at 2° from the normal to the ab plane, with a root mean square of 0.49. On their own k-mesh, these sums have 0.029 states per eV and atom at the Fermi level.", "The resistivity times λ is 425 × 10⁻¹⁶ Ω m² along b, 532 along a and 1600 normal to the ab plane, with a harmonic mean of 618. A product of over 999 isn't given as a value, since it is only rough, and the k-mesh's noise can make it far too low.", "In this method it has few carriers, whose number rests on a slight overlap of the bands, so these figures are only rough.", "The remaining notes are on the crystal's structure and ground state.", "The crystal's relaxation began in space group P1 with 4 atoms in the primitive cell, and ended within 0.03 Å of the higher symmetry of space group C2.", "The ground state's bands, in r²SCAN+rVV10, touch or overlap only slightly, and that functional can close a real gap."]}, "run_times": {"this_property": ["r²SCAN+rVV10 single point with band energies, 5 runs (4 atoms, 450 k-points): from 11 s (bands at 320 k-points) to 30 s (bands at 2,762 k-points) on 16 vCPUs (AMD EPYC), summing to 82 s.", "BoltzTraP2, band interpolation and Boltzmann transport, 3 runs (4 atoms, 2 bands): from 3 s (364 irreducible k-points) to 34 s (2,762 irreducible k-points) on 4 vCPUs (AMD EPYC), summing to 41 s.", "Together these used 25 vCPU-minutes."]}}